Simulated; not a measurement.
{"material": "anatase TiO₂ with 4 Mg for Ti and 8 Sb for Ti in 12 formula units, in the lowest arrangement found, stress-free", "wanted": "its permittivity, soft modes and gap, as a capacitor's dielectric", "series": ["anatase TiO₂ with 4 Mg for Ti and 8 M for Ti in 12 formula units, in the lowest arrangement found, stress-free: M changes", "anatase TiO₂ with 4 Mg for Ti in 12 formula units, made neutral, in the lowest arrangement found, stress-free: what makes it neutral changes", "anatase TiO₂ with n times 1 Mg for Ti and 2 Sb for Ti, in the lowest arrangement found, stress-free: the share changes", "anatase TiO₂ with 4 M for Ti and 8 Sb for Ti in 12 formula units, in the lowest arrangement found, stress-free: M changes"], "method": "Plane-wave PAW DFT in VASP 6.6.1 (a patched build, r10), at 0 K and without spin, in a neutral periodic cell, Mg₄Sb₈O₂₄. It has a cutoff of 600 eV, mostly the GW potentials, a correction for Pulay stress, and 16 k-points, moved a quarter of a step off Γ. The learned potential PET-MAD relaxed all 32 distinct arrangements of the added and missing atoms. It then searched for distortions from 206 shaken starts, and PBEsol relaxed its lowest 2 minima and went on from the lowest. The arrangements had two searches, of which the second and longer favoured symmetric ones, and replaced the first only if PBEsol put it 3 meV per formula unit lower. As the cell repeats, its added Sb and Mg atoms form an endless network of sites under 4 Å apart. Each functional relaxed the atoms and the lattice itself, and went on downhill wherever a vibration at Γ was unstable, alone or with a strain, whose stiffness was taken from the learned potential. So only distortions with this cell's period were tried. Force constants are by central differences: along all 105 directions in PBEsol, and along the soft and polar ones (18 in r²SCAN+rVV10 and 17 in the LDA) in the others, with PBEsol's between the rest. Optical permittivities and Born charges are by perturbation theory, which VASP doesn't have for meta-GGAs. So each permittivity that is labelled r²SCAN+rVV10 has that functional's structure and forces, but PBEsol's optical part and Born charges on that structure. For fields of 1 MV/cm, the atoms are relaxed at fixed strain under the field's forces on their zero-field Born charges, with the symmetry that the field leaves. Gaps are on a finer mesh through Γ. A hybrid's is for the r²SCAN+rVV10 structure, as PBEsol's gap there plus the hybrid's change from it on a coarse mesh. The dielectric-dependent hybrid is PBE0 with its share of exact exchange set to 1 over PBEsol's mean optical permittivity there.", "definitions": "Permittivities are relative and at fixed strain, for one domain with classical ions at 0 K, and have no part from moving walls, hopping defects or carriers. a, b and c are the conventional axes of the ideal anatase structure, as this cell deforms them. Where it shears them, values along a, b and c are along the three perpendicular directions that lie nearest to them. A mean is a third of the trace. A numerical range is for every force constant being 0.1 eV/Å² stiffer or softer, and a permittivity is given as over a value where a direction that carries a dipole is too flat to resolve. The permittivity between two fields is the change in electric displacement over the change in field, each applied to the relaxed cell. An axis's soft mode is the lowest transverse vibration that gives at least a tenth of the ions' permittivity along it, or else the one that gives most. Where several give about a tenth, a slight change in the forces can change which that is. A negative frequency is an imaginary one. A polar distortion is one that allows a polarisation which the ions on their ideal sites wouldn't, and may be only a dopant's off-centring. Shifts are from the nearest ideal sites, less the anions' mean shift. Their polarisation has no part from the electrons, and includes that of the atoms that move around a dopant or vacancy, which isn't ferroelectricity. Space groups hold within 0.012 Å, and coordinations are Hoppe's effective ones. A cell's framework is the bonds of the cations on Ti's sites, up to 1.3 times each one's mean length. The cell counts as its phase while it keeps most of the ideal framework's bonds, gains few others, and keeps roughly its shape, so it may be tilted, distorted, or rebuilt around a dopant.", "known_errors": ["Against measurements, where the first method is judged by marks that were set beforehand. In these checks alone, a cell with any polar distortion counts as having a 1/ε of 0, since none of the measured crystals is ferroelectric.", "1/ε of rutile, anatase, SnO₂ and GeO₂ at room temperature, in r²SCAN+rVV10, PBEsol and the LDA: 7 values are off by a mean 27%, 31% and 21%, or with signs −23%, −31% and −19% (mark 20%). That misses.", "1/ε of rutile, titanates and BaZrO₃ under 50 K, in r²SCAN+rVV10, PBEsol and the LDA: 6 values are off by a mean 32%, 49% and 31%, or with signs −27%, −49% and −2.7% (mark 20%). That misses.", "1/ε between undoped oxides or their axes, in r²SCAN+rVV10, PBEsol and the LDA: 20 changes are off by 23%, 24% and 26% of their mean size (mark 50%); the sign is right in 20, 20 and 20 of 20 (mark 80%). That passes. Scored again afterwards, with each polar cell's own permittivity: 20 changes are off by 24%, 26% and 26% of their mean size; the sign is right in 20, 19 and 20 of 20.", "1/ε with doping or alloying, in rutile, perovskites and MgO, where Al in rutile has only a sign, in r²SCAN+rVV10, PBEsol and the LDA: 7 changes are off by 132%, 122% and 136% of their mean size (mark 50%); the sign is right in 8, 5 and 7 of 10 (mark 80%). That misses. Scored again afterwards, with each polar cell's own permittivity: 7 changes are off by 62%, 72% and 63% of their mean size; the sign is right in 8, 6 and 7 of 10.", "SrTiO₃'s permittivity between ±1 MV/cm at room temperature, from a fit that is probably extrapolated, and which of two directions in rutile a field lowers more, in r²SCAN+rVV10, PBEsol and the LDA: 1 value is off by 39%, 54% and 17%, or with signs 39%, 54% and 17% (mark 30%); the sign is right in 1, 1 and 1 of 1 (mark 100%). That misses.", "Undoped oxides' soft modes at room temperature, in r²SCAN+rVV10, PBEsol and the LDA: 11 values are off by a mean 17%, 27% and 15%, or with signs −14%, −27% and −9% (mark 15%). That misses.", "Undoped oxides' lattice constants at room temperature, in r²SCAN+rVV10, PBEsol and the LDA: 12 values are off by a mean 0.2%, 0.3% and 1.2%, or with signs −0.2%, −0.3% and −1.2% (mark 0.5%). That passes.", "Undoped oxides' optical permittivity, which for the first method is PBEsol's on its structure, in r²SCAN+rVV10, PBEsol and the LDA: 7 values are off by a mean 15%, 16% and 15%, or with signs 15%, 16% and 15% (mark 10%). That misses.", "Undoped oxides' gaps, mostly optical ones, in HSE06, the dielectric-dependent hybrid, r²SCAN+rVV10, PBEsol and the LDA: 18 values are off by a mean 8%, 6%, 29%, 42% and 40%, or with signs −2.6%, 3.0%, −29%, −42% and −40% (mark 10%); 11 changes are off by 38%, 20%, 38%, 48% and 43% of their mean size (mark 50%); the sign is right in 10, 11, 10, 9 and 10 of 11 (mark 80%). That passes.", "A ferroelectric cell's permittivity is that of one frozen domain. So a dopant or strain that makes it more polar can lower it here, and yet raise it at room temperature, by bringing the Curie point nearer. No such permittivity has a check against measurements.", "A finer k-mesh moved a soft mode's force constant by up to 0.1 eV/Å² in rutile, anatase and SrTiO₃, which is about 3% of a permittivity of 100, and 30% of one of 1,000. Equivalent axes can differ by as much. Four cases were repeated whole on finer meshes, which moved their gaps by under 1%.", "In the first 63 repeats in Quantum ESPRESSO, with other potentials, PBEsol's 1/ε differed by a median 3%. Soft crystals differed more: KTaO₃'s permittivity was about 330 here and 2,500 there, and BaO's 109 and 75.", "A doped cell is one arrangement, and not an average over them. So the arrangement, and the cell's shape, can decide the sign of a change, and of a trend with the share.", "The learned potential slightly favours polar forms. Of the first 135 cells that were searched again from another seed, two ended lower, by 1 and 4 meV per formula unit. "], "doubts": ["Some of these results are doubtful; see the notes after them."], "static_permittivity_along_a_b_c": {"r²SCAN+rVV10": [9.23, 9.47, 8.16], "PBEsol": [10.0, 10.3, 8.45], "LDA": [9.45, 9.73, 8.24]}, "mean_static_permittivity": {"r²SCAN+rVV10": 8.96, "PBEsol": 9.6, "LDA": 9.14}, "optical_permittivity_along_a_b_c": {"PBEsol on the r²SCAN+rVV10 structure": [3.88, 3.96, 3.95], "PBEsol": [3.97, 4.07, 4.05], "LDA": [3.86, 3.94, 3.95]}, "along b (the most polarisable axis in PBEsol)": {"static_permittivity's_numerical_range": {"r²SCAN+rVV10": [9.42, 9.52], "PBEsol": [10.2, 10.4], "LDA": [9.67, 9.79]}, "permittivity_between_fields_of_±1_MV_per_cm": {"r²SCAN+rVV10": 9.47, "PBEsol": 10.3, "LDA": 9.7}, "polarisation_gained_in_each_field_uC_per_cm2": {"r²SCAN+rVV10": [0.75, 0.75], "PBEsol": [0.82, 0.82], "LDA": [0.77, 0.77]}, "energy_stored_in_each_field_J_per_cm3": {"r²SCAN+rVV10": [0.38, 0.38], "PBEsol": [0.41, 0.41], "LDA": [0.38, 0.38]}}, "soft_mode_along_a_b_c_per_cm": {"r²SCAN+rVV10": [288, 278, 425], "PBEsol": [268, 260, 416], "LDA": [274, 266, 429]}, "its_share_of_the_ions'_permittivity": {"r²SCAN+rVV10": [0.37, 0.19, 0.27], "PBEsol": [0.29, 0.26, 0.3], "LDA": [0.12, 0.3, 0.27]}, "the_cell's_lowest_and_highest_optical_vibration_per_cm": {"PBEsol": [90, 804]}, "gap_eV": {"r²SCAN+rVV10": 1.7, "PBEsol": 0.95, "LDA": 1.14, "HSE06": 2.81, "dielectric-dependent hybrid": 3.6}, "dielectric-dependent_hybrid's_share_of_exact_exchange": 0.255, "space_group": {"r²SCAN+rVV10": "Cm, whose arrangement is itself polar", "PBEsol": "Cm, whose arrangement is itself polar", "LDA": "Cm, whose arrangement is itself polar"}, "a_b_c_A": {"r²SCAN+rVV10": [3.921, 3.92, 9.769], "PBEsol": [3.943, 3.941, 9.881], "LDA": [3.904, 3.904, 9.793]}, "angles_deg": {"r²SCAN+rVV10": [90.0, 90.3, 90.0], "PBEsol": [90.0, 90.3, 90.0], "LDA": [90.0, 90.3, 90.0]}, "volume_per_formula_unit_A3": {"r²SCAN+rVV10": 37.54, "PBEsol": 38.38, "LDA": 37.31}, "polarisation_of_the_ions'_shifts_by_formal_charges_uC_per_cm2": {"r²SCAN+rVV10": 2.4, "PBEsol": 2.5, "LDA": 2.4}, "what_explains_them_in_r²SCAN+rVV10": {"by_element": {"Sb": {"mean_bond_A": 1.984, "shortest_bond_A": 1.886, "coordination": 5.9, "largest_shift_A": 0.09, "mean_PBEsol_born_charge_along_a_b_c_e": [4.55, 4.9, 4.55]}, "Mg": {"mean_bond_A": 2.053, "shortest_bond_A": 1.952, "coordination": 5.9, "largest_shift_A": 0.11, "mean_PBEsol_born_charge_along_a_b_c_e": [2.37, 2.11, 2.18]}, "O": {"largest_shift_A": 0.14, "mean_PBEsol_born_charge_along_a_b_c_e": [-1.91, -1.98, -1.88]}}, "framework's_bonds": {"ideal": 72, "lost": 0, "new": 0}, "valence_edge": {"over_the_mean_potential_at_the_oxygen_cores_eV": 122.79, "elements'_shares": {"O": 0.97}}, "conduction_edge": {"over_the_mean_potential_at_the_oxygen_cores_eV": 124.49, "elements'_shares": {"O": 0.5, "Sb": 0.47}}}, "changes": {"from": "anatase TiO₂, stress-free", "1000 over the mean static permittivity": {"r²SCAN+rVV10": 90.7, "PBEsol": 84.9, "LDA": 87.0, "methods_agree_on_the_sign": "yes"}, "the permittivity between fields of ±1 MV/cm along the most polarisable axis": {"r²SCAN+rVV10": -47.83, "PBEsol": -52.3, "LDA": -43.4, "methods_agree_on_the_sign": "yes"}, "the gap, in eV": {"r²SCAN+rVV10": -0.85, "PBEsol": -1.19, "LDA": -0.97, "HSE06": -0.88, "dielectric-dependent hybrid": 0.1, "methods_agree_on_the_sign": "no"}}, "r²SCAN+rVV10_structure": {"cell_A": [[7.842, 0.0, -0.021], [1.948, 5.88, 4.879], [1.948, -5.88, 4.879]], "fractional_positions": {"Sb": "0.9939 0.3362 0.6648; 0.9939 0.9981 0.0029; 0.0076 0.6652 0.3319; 0.5039 0.3367 0.6750; 0.3765 0.0796 0.4179; 0.5039 0.0083 0.0034; 0.3765 0.7512 0.7463; 0.8664 0.4246 0.0912", "Mg": "0.4974 0.6573 0.3240; 0.3752 0.4270 0.0936; 0.8758 0.0710 0.4158; 0.8758 0.7491 0.7376", "O": "0.1080 0.1264 0.4684; 0.0980 0.4562 0.1229; 0.3929 0.5449 0.8728; 0.2699 0.2945 0.6294; 0.4719 0.2087 0.8754; 0.5926 0.1385 0.4660; 0.3929 0.2061 0.2115; 0.4001 0.8784 0.5451; 0.2629 0.6296 0.2963; 0.2699 0.9627 0.9611; 0.4830 0.5425 0.5482; 0.6156 0.4496 0.1163; 0.1080 0.8018 0.7931; 0.4830 0.8815 0.2091; 0.9025 0.5329 0.8698; 0.7700 0.2846 0.6331; 0.9873 0.2053 0.8719; 0.9025 0.2031 0.1995; 0.8962 0.8610 0.5276; 0.7751 0.6271 0.2937; 0.7700 0.9664 0.9513; 0.9792 0.5267 0.5346; 0.5926 0.7993 0.8052; 0.9792 0.8679 0.1934"}}, "notes_on_the_results": {"doubts": ["In PBEsol the gap is under 1 eV, where a functional's error in it weighs heavily on the permittivity."]}, "run_times": ["a search with the learned potential PET-MAD (36 atoms): 144 s on 16 vCPUs (Intel Xeon).", "a search with the learned potential PET-MAD (36 atoms): 248 s on 32 vCPUs (AMD EPYC).", "PBEsol relaxation in VASP, 3 runs (36 atoms): 353 to 551 s each on 32 vCPUs (AMD EPYC, Intel Xeon).", "PBEsol forces on displaced atoms in VASP, 12 runs (36 atoms): 1,072 to 1,768 s each on 32 vCPUs (AMD EPYC, Intel Xeon).", "r²SCAN+rVV10 relaxation in VASP, 2 runs (36 atoms): 705 to 2,242 s each on 32 vCPUs (AMD EPYC, Intel Xeon).", "PBEsol permittivity and Born charges by perturbation theory in VASP, 2 runs (36 atoms): 3,299 to 5,408 s each on 32 vCPUs (AMD EPYC, Intel Xeon).", "r²SCAN+rVV10 forces on displaced atoms in VASP, 8 runs (36 atoms): 633 to 1,341 s each on 32 vCPUs (AMD EPYC, Intel Xeon).", "r²SCAN+rVV10 relaxation under constant forces in VASP, 2 runs (36 atoms): 1,034 to 1,677 s each on 32 vCPUs (AMD EPYC).", "r²SCAN+rVV10 levels on a fine mesh in VASP (36 atoms): 551 s on 32 vCPUs (Intel Xeon).", "PBEsol relaxation under constant forces in VASP (36 atoms): 770 s on 32 vCPUs (AMD EPYC).", "PBEsol levels on a fine mesh in VASP, 2 runs (36 atoms): 268 to 454 s each on 32 vCPUs (AMD EPYC, Intel Xeon).", "LDA relaxation in VASP (36 atoms): 642 s on 32 vCPUs (AMD EPYC).", "LDA forces on displaced atoms in VASP, 4 runs (36 atoms): 237 to 1,511 s each on 32 vCPUs (AMD EPYC, Intel Xeon).", "LDA permittivity and Born charges by perturbation theory in VASP (36 atoms): 2,793 s on 32 vCPUs (AMD EPYC).", "LDA relaxation under constant forces in VASP (36 atoms): 931 s on 32 vCPUs (AMD EPYC).", "LDA levels on a fine mesh in VASP (36 atoms): 624 s on 32 vCPUs (AMD EPYC).", "HSE06 single point in VASP (36 atoms): 937 s on 32 vCPUs (AMD EPYC).", "dielectric-dependent hybrid single point in VASP (36 atoms): 874 s on 32 vCPUs (Intel Xeon)."]}